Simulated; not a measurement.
{"formula": "CuMn3Cr2(PO4)6", "space_group": "P1", "property": "magnetic ground state among collinear orders", "method": {"name": "r²SCAN+U (U = 3 eV on Cu, 1.7 eV on Mn and 1 eV on Cr)", "program": "dft", "known_error": "On oxides and halides with a U in our tests, it told rightly whether a magnet has a net moment or is an antiferromagnet in 158 of 184, missed measured ordered moments by 0.3 μB on average, and gave an order to 10 of 11 that really have none. Its competing phases and elements may have used any of our builds. Put on one zero, their energies agreed within 0.13 meV per atom in nine of ten, but about one magnetic run in fifty ended in another state."}, "notes": ["The moments are spins alone, and a site's is that within a sphere whose radius is about 0.4 of its atom's shortest bond.", "A label such as Mn1 counts that element's sites, in the structure's order.", "In our tests on ten oxides and oxychlorides of divalent Cu, the gap in r²SCAN with a U missed measured ones by 0.4 eV on average, and was from 1.0 too narrow to 0.4 too wide.", "Where Cu is beyond divalent, the gap and the moments can be false: r²SCAN with a U gave both to LaCuO₃, whose films are paramagnetic metals (Wang et al., arXiv:2504.07369, 2025).", "With a U, an order of the d orbitals can distort a crystal far more than it really does."], "caution": "Some of these results are doubtful; see the notes after them.", "structure": {"cell": {"a": 8.171, "b": 8.242, "c": 8.326, "alpha": 61.84, "beta": 62.66, "gamma": 61.97}, "sites": [["Cu", "1a", 0, 0, 0], ["Mn", "1a", 0.2108, 0.2034, 0.2148], ["Mn", "1a", 0.5049, 0.4914, 0.495], ["Mn", "1a", 0.7204, 0.6969, 0.714], ["Cr", "1a", 0.3622, 0.3443, 0.3552], ["Cr", "1a", 0.8605, 0.8468, 0.8569], ["P", "1a", 0.1133, 0.394, 0.7983], ["P", "1a", 0.3195, 0.8851, 0.608], ["P", "1a", 0.4037, 0.8075, 0.1084], ["P", "1a", 0.6115, 0.3015, 0.9014], ["P", "1a", 0.8071, 0.0919, 0.408], ["P", "1a", 0.9062, 0.5955, 0.3028], ["O", "1a", 0.0521, 0.2425, 0.8127], ["O", "1a", 0.1118, 0.4286, 0.2924], ["O", "1a", 0.1134, 0.8946, 0.7435], ["O", "1a", 0.1873, 0.3522, 0.9519], ["O", "1a", 0.2459, 0.8396, 0.0424], ["O", "1a", 0.271, 0.425, 0.5913], ["O", "1a", 0.3175, 0.0898, 0.4569], ["O", "1a", 0.3577, 0.9625, 0.1858], ["O", "1a", 0.3812, 0.7331, 0.5162], ["O", "1a", 0.4244, 0.5961, 0.2668], ["O", "1a", 0.4537, 0.2866, 0.1026], ["O", "1a", 0.4676, 0.8278, 0.7019], ["O", "1a", 0.5405, 0.3546, 0.7361], ["O", "1a", 0.6003, 0.2604, 0.4281], ["O", "1a", 0.61, 0.7907, 0.9648], ["O", "1a", 0.6863, 0.4528, 0.8709], ["O", "1a", 0.7472, 0.5164, 0.3506], ["O", "1a", 0.7662, 0.0964, 0.9134], ["O", "1a", 0.7848, 0.9405, 0.6152], ["O", "1a", 0.8229, 0.0307, 0.2589], ["O", "1a", 0.8755, 0.6638, 0.4542], ["O", "1a", 0.9224, 0.7415, 0.099], ["O", "1a", 0.9522, 0.601, 0.7867], ["O", "1a", 0.9678, 0.1582, 0.371]], "relaxed_in": "r²SCAN+U (U = 3 eV on Cu, 1.7 eV on Mn and 1 eV on Cr)", "starting_structure": "a calculated one from the Alexandria database"}, "values": {"magnetic_order": "antiferromagnetic", "kind_of_order_is_decided_in_this_method": true, "net_moment_μB_per_formula_unit": 0.0, "site_moments_μB": {"Cu": [0.8, -0.8], "Mn1": [3.26, -3.26], "Mn2": [2.51, -2.51], "Mn3": [3.26, -3.26], "Cr1": [2.5, -2.5], "Cr2": [2.46, -2.46], "O4": [0.05, -0.05], "O21": [0.03, -0.03], "O5": [0.03, -0.03], "O1": [0.03, -0.03], "O9": [0.05, -0.05], "O13": [0.03, -0.03], "O18": [0.04, -0.04]}, "list_of_orders": [{"order": "the ground state's order (spins opposed in all of the Cr1–Mn2 pairs at 2.85 Å and none of the Cr2–Cu pairs at 2.89 Å)", "energy_meV_per_magnetic_atom": -7.5}, {"order": "spins opposed in all of the Cr1–Mn2 pairs at 2.85 Å, all of the Cr2–Cu pairs at 2.89 Å and none of the Cr1–Cu pairs at 4.88 Å", "energy_meV_per_magnetic_atom": -6.7}, {"order": "spins opposed in all of the Cr1–Mn2 pairs at 2.85 Å, all of the Cr2–Cu pairs at 2.89 Å and all of the Cr1–Cu pairs at 4.88 Å", "energy_meV_per_magnetic_atom": -6.6}, {"order": "Cr opposed to Cu and Mn (spins opposed in all of the Cr1–Mn2 pairs at 2.85 Å, all of the Cr2–Cu pairs at 2.89 Å and all of the Cr1–Cu pairs at 4.88 Å)", "energy_meV_per_magnetic_atom": -5.6}, {"order": "Cu and Cr opposed to Mn (spins opposed in all of the Cr1–Mn2 pairs at 2.85 Å and none of the Cr2–Cu pairs at 2.89 Å)", "energy_meV_per_magnetic_atom": -4.4}, {"order": "parallel spins", "energy_meV_per_magnetic_atom": 0}, {"order": "Cu opposed to Mn and Cr (spins opposed in none of the Cr1–Mn2 pairs at 2.85 Å and all of the Cr2–Cu pairs at 2.89 Å)", "energy_meV_per_magnetic_atom": 1.4}]}, "ground_state": {"method": "r²SCAN+U", "program": "dft", "energy_above_hull_meV_per_atom": 98}, "notes_on_the_results": {"notes": ["By their coarse meshes of k-points, the list's energies can be several meV off.", "The crystal's relaxation began in space group R3 with 36 atoms in the primitive cell, and didn't keep that symmetry.", "Spins are opposed in all of the Cr1–Mn2 pairs at 2.84 Å and in all of the Cr1–Mn1 pairs at 2.86 Å.", "This is the lowest state found from 86 collinear starts. The list's distances and energies, per Cu or Mn or Cr atom, are from rougher runs with fewer k-points, on the structure relaxed from parallel spins. With the two compared states relaxed and with the full k-points, this state lies 8.0 meV per Cu or Mn or Cr atom below parallel spins. The list leaves out further states, from −5.5 up.", "The electrons with a U may settle in several states, and this is the lowest that a search found in this cell. The orbitals with a U have less symmetry than the starting structure, and the atoms were free to follow. A run that starts from free atoms' orbitals, with high parallel spins, ends instead in a metal. That lies 9 meV per atom above the lowest state that a search of the orbitals finds, with both on a starting guess that a learned potential had relaxed and DFT hadn't."]}}